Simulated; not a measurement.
{"formula": "YScCu2Sn2", "space_group": "P3m1", "property": "orbital make-up of the electronic states", "method": {"name": "r²SCAN, with Löwdin's projections of the states", "program": "our DFT code", "known_error": "In our tests on 61 crystals, our DFT code and VASP agreed within 0.05 eV on a centre and 1 point on a share nine times in ten, but another choice of orbitals often changes a share by 10 to 60% of itself, and typically moves a centre by 0.1 eV, or by 0.3 for an early metal's d and 0.7 for a metal's p."}, "notes": ["Our DFT code projects the states on free atoms' orbitals, made orthogonal by Löwdin's method, and our own script averages over energy, so counts and shares are approximate.", "A shell's centre is the mean energy of the middle 80% of its filled states, over all its element's atoms, and its marks are the means around their 10% and 90% points. Its count includes its share of the bonds, so a formally empty shell has one too.", "Energies are from the Fermi level, and states are counted down to −12 eV, or −17 for Y 4d, Sc 3d, Sn 5s and Sn 5p. A shell may have gaps between its marks, so its centre is a mean and needn't be a level. Weight in a distant band can pull a mark far out, and the centre too.", "Densities of states are of both spins, and are converged to about 5%, except beside narrow peaks and in dips. Those at the Fermi level are averaged over about 0.1 eV, so beside a steep edge they take in its tail.", "The rest of the states lies in shells that aren't named, such as most elements' outer s, or in no orbital, as between the atoms. Most metals' empty p shells aren't projected on, so their neighbours' counts and shares take in part of that weight.", "The d shells of Y and Sc are wide enough to take in part of the neighbours' states, so their weight in the filled states and at the Fermi level can be too high.", "These states are calculated without spin–orbit coupling, which would split Sn 5p."], "values": {"filled_shells": {"Y 4d": {"electrons_per_atom": 2.3, "centre_eV": -2.61, "lower_mark_eV": -6.8, "upper_mark_eV": -0.8}, "Sc 3d": {"electrons_per_atom": 1.9, "centre_eV": -2.2, "lower_mark_eV": -5.8, "upper_mark_eV": -0.7}, "Cu 3d": {"electrons_per_atom": 9.7, "centre_eV": -3.54, "lower_mark_eV": -4.1, "upper_mark_eV": -2.7}, "Sn 5s": {"electrons_per_atom": 1.4, "centre_eV": -8.12, "lower_mark_eV": -9.2, "upper_mark_eV": -4.4}, "Sn 5p": {"electrons_per_atom": 3.4, "centre_eV": -2.85, "lower_mark_eV": -5.1, "upper_mark_eV": -1.1}}, "states_at_the_fermi_level_per_eV_per_atom": 0.14, "mean_states_per_eV_per_atom_in_ranges_from_the_fermi_level": {"−1.5 to 0 eV": 0.42, "−0.3 to 0 eV": 0.09, "0 to 0.3 eV": 0.25, "0 to 1.5 eV": 0.53}, "shares_at_the_fermi_level_percent": {"Sc 3d": 35, "Y 4d": 29, "Sn 5p": 17, "Cu 3d": 9, "Sn 5s": 1, "the rest": 9}, "states_at_the_fermi_level_per_eV_per_atom_of_its_element": {"Y 4d": 0.25, "Sc 3d": 0.29, "Cu 3d": 0.04, "Sn 5s": 0.003, "Sn 5p": 0.071}}, "structure": {"cell": {"a": 4.441, "c": 7.124}, "sites": [["Y", "1a", 0, 0, 0], ["Sc", "1a", 0, 0, 0.4989], ["Cu", "1b", "1/3", "2/3", 0.3374], ["Cu", "1c", "2/3", "1/3", 0.8149], ["Sn", "1b", "1/3", "2/3", 0.7194], ["Sn", "1c", "2/3", "1/3", 0.2417]], "relaxed_in": "r²SCAN", "starting_structure": "a calculated one from the Open Quantum Materials Database"}, "ground_state": {"method": "r²SCAN", "program": "our DFT code", "energy_above_hull_meV_per_atom": 18, "magnetic_order": "none"}, "notes_on_the_results": {"notes": ["Within 1.5 eV of the Fermi level the density of states, per eV and atom and averaged over about 0.1 eV, is highest (1.00) at the upper end of that range. Within 1.5 eV of the Fermi level it is lowest (0.080) at −0.20 eV."]}, "run_times": {"this_property": ["Our DFT code, r²SCAN single point with density of states (6 atoms, 405 k-points, 2,601-point k-mesh for the density of states): 63 s on 4 vCPUs (AMD EPYC)."]}}